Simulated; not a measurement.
{"formula": "SnGeS3", "space_group": "P2_1/c", "property": "relaxed structure and ground state", "method": {"name": "BEEF-vdW", "program": "VASP 6.6.1", "in_general": "The crystal is relaxed with density functional theory in VASP, a plane-wave PAW code, using BEEF-vdW, a nonlocal van der Waals functional that was trained on molecules, solids and surfaces, with spin. DFT starts from a learned potential's guess (PET-MAD or PET-OMat) where that lies near the starting structure, and from the starting structure too where the guess goes far. A few collinear magnetic orders are tried wherever a moment survives, and the relaxation keeps the starting symmetry unless such an order lowers it. All this is at 0 K, for perfectly ordered crystals, without zero-point energy, spin–orbit coupling or a Hubbard U. VASP gives the energies, forces and stresses, and our own optimiser moves the atoms and the cell, with the stress corrected for the finite cutoff."}, "values": {"volume_Å3_per_atom": 28.44, "density_g_per_cm3": 3.36, "formation_energy_eV_per_atom": -0.424, "band_gap_eV": 1.83, "least_direct_gap_eV": 1.93, "magnetic_order": "none"}, "structure": {"cell": {"a": 7.743, "b": 10.966, "c": 6.957, "beta": 105.64}, "sites": [["Sn", "4e", 0.129, 0.0568, 0.2814], ["Ge", "4e", 0.2964, 0.7205, 0.4802], ["S", "4e", 0.0493, 0.6666, 0.8999], ["S", "4e", 0.2099, 0.5253, 0.4255], ["S", "4e", 0.5139, 0.2321, 0.7072]], "relaxed_in": "BEEF-vdW", "starting_structure": "a measured one from the Crystallography Open Database", "before_relaxation": {"space_group": "P2_1/c", "cell": {"a": 7.27, "b": 10.197, "c": 6.846, "beta": 105.34}, "sites": [["Sn", "4e", 0.1247, 0.0815, 0.2738], ["Ge", "4e", 0.3189, 0.7084, 0.4967], ["S", "4e", 0.0519, 0.6783, 0.9191], ["S", "4e", 0.2241, 0.5054, 0.4132], ["S", "4e", 0.4874, 0.2158, 0.6856]]}}, "measured": ["Measured at an unlisted temperature: a = 7.270 Å, b = 10.197 Å, c = 6.846 Å and β = 105.34° (Sejkora et al., European Journal of Mineralogy, 2001; COD 9005509). The relaxed volume is 16.2% larger. In the measured cell, the relaxed fractional coordinates put every atom within 0.27 Å of its measured place."], "notes_on_the_results": {"notes": ["Relaxed SnGeS₃: space group P2_1/c, 20 atoms in the primitive cell, 28.44 Å³ per atom, 3.36 g/cm³", "Neighbours: Sn has 4 S at 2.65 to 3.15 Å [SnS₄, all to one side, with angles of 77 to 166°; 1 more S at 3.43 Å]. Ge has 4 S at 2.22 to 2.28 Å [GeS₄ tetrahedron, angles 101 to 120°]. S1 has 1 Ge at 2.22 Å and 2 Sn at 2.71 and 3.15 Å. S2 has 1 Ge at 2.24 Å and 2 Sn at 2.65 and 2.86 Å. S3 has 2 Ge at 2.27 and 2.28 Å (102° apart). The shortest Ge–Ge distance is 3.54 Å and Sn–Ge 3.76 Å.", "The strongest bonds, judged by their lengths, form layers, and the shortest contact between those is Sn–S at 3.92 Å.", "DFT ends in this structure both from the starting structure and from a learned potential's guess.", "Formation energy: −0.424 eV per atom, from grey Sn (space group Fd-3m), Ge (space group Fd-3m) and orthorhombic S₈ (space group Fddd).", "Magnetism: no moments survive from a start with parallel spins.", "Band gap (BEEF-vdW): 1.83 eV, indirect, from the zone-boundary point k = (0.5, 0, 0) to Γ. The least direct gap is 1.93 eV, at Γ. Here k is in the reciprocal axes of the conventional cell."]}, "run_times": {"this_calculation": ["VASP, BEEF-vdW single point, 2 runs (20 atoms, spin-polarised, light settings): 1.8 min (12 k-points) and 2.2 min (8 k-points) on 32 vCPUs (AMD EPYC).", "The learned potential PET-OMat, finite-difference Hessian to precondition DFT's relaxation, 4 runs (20 atoms): 11 to 13 s each on 4 vCPUs (AMD EPYC), summing to 48 s.", "VASP, BEEF-vdW relaxation, 4 runs (20 atoms): from 2.5 min (6 k-points, 3 steps) to 9.6 min (40 k-points, 3 steps) on 32 vCPUs, summing to 25 min.", "VASP, BEEF-vdW single point with band energies (20 atoms, 20 k-points, bands at 72 k-points): 7.2 min on 32 vCPUs (AMD EPYC).", "Together these used 20 vCPU-hours."]}}